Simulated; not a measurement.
{"formula": "EuIrGe3", "space_group": "I4mm", "property": "relaxed structure and ground state", "method": {"name": "BLYP", "program": "dft", "in_general": "The crystal is relaxed with density functional theory in a plane-wave PAW code, using BLYP, a GGA functional, with spin. DFT starts from a learned potential's guess (PET-MAD or PET-OMat) where that lies near the starting structure, and from the starting structure too where the guess goes far. A few collinear magnetic orders are tried wherever a moment survives, and the relaxation keeps the starting symmetry unless such an order lowers it. All this is at 0 K, for perfectly ordered crystals, without zero-point energy, spin–orbit coupling, a Hubbard U or long-range dispersion forces."}, "notes": ["Eu's 4f electrons are in the valence. Functionals often place such levels poorly, and we haven't tested BLYP on them."], "values": {"volume_Å3_per_atom": 21.54, "density_g_per_cm3": 8.67, "formation_energy_eV_per_atom": -0.525, "band_gap_eV": 0.0, "magnetic_order": "antiferromagnetic", "net_spin_moment_μB_per_formula_unit": 0.0, "largest_atomic_spin_moment_μB": 6.76}, "structure": {"cell": {"a": 4.57, "c": 10.312}, "sites": [["Eu", "2a", 0, 0, 0], ["Ir", "2a", 0, 0, 0.3462], ["Ge", "2a", 0, 0, 0.5818], ["Ge", "4b", 0, 0.5, 0.243]], "relaxed_in": "BLYP", "starting_structure": "a calculated one from the Materials Project", "before_relaxation": {"space_group": "I4mm", "cell": {"a": 4.472, "c": 10.135}, "sites": [["Eu", "2a", 0, 0, 0], ["Ir", "2a", 0, 0, 0.3474], ["Ge", "2a", 0, 0, 0.584], ["Ge", "4b", 0, 0.5, 0.2447]]}}, "notes_on_the_results": {"notes": ["Relaxed EuIrGe₃: space group I4mm, 5 atoms in the primitive cell, 21.54 Å³ per atom, 8.67 g/cm³", "Neighbours: Eu has 12 Ge (4 at 3.34, 4 at 3.39 and 4 at 3.50 Å) and 5 Ir (1 at 3.57 and 4 at 3.60 Å). Ir has 5 Ge (1 at 2.43 and 4 at 2.52 Å) and 5 Eu (1 at 3.57 and 4 at 3.60 Å). Ge1 has 1 Ir at 2.43 Å, 4 Ge at 2.83 Å and 4 Eu at 3.34 Å. Ge2 has 2 Ir at 2.52 Å (130° apart), 2 Ge at 2.83 Å and 4 Eu (2 at 3.39 and 2 at 3.50 Å) [4 more Ge at 3.23 Å].", "Formation energy: −0.525 eV per atom, from bcc Eu (space group Im-3m, antiferromagnetic in BLYP), fcc Ir (space group Fm-3m) and Ge (space group Fd-3m).", "Magnetism: antiferromagnetic, with no net moment. Spins are opposed in half of the Eu–Eu pairs at 4.57 Å and in half at 6.08 Å. The spins form alternating (101) layers, 4.2 Å apart. The moments within atomic spheres, whose radii are about 0.4 of each atom's shortest bond and so grow with it, are Eu ±6.76 μB.", "This is the lowest state found from four collinear starts. On the structure relaxed from parallel spins, rougher runs with fewer k-points give the states these energies in meV per Eu, by the share of Eu–Eu pairs that are opposed: this order (half at 4.57 Å and half at 6.08 Å), −8.0; none at 4.57 Å and all at 6.08 Å, −5.2; all at 4.57 Å and half at 6.08 Å, −4.8; parallel, 0. With the full k-points, and relaxed only where that promised a gain, this state lies 5.0 meV per Eu below parallel spins. Relaxing this order promised next to no gain, so its structure is the one to which the parallel start relaxed.", "Band gap (BLYP): none, so it is a metal. The density of states at the Fermi level, averaged over about 0.1 eV, is 0.51 per eV per atom."]}, "run_times": {"this_calculation": ["BLYP single point, 7 runs (spin-polarised): from 8 s (5 atoms, 5×5×5 k-mesh) to 29 s (10 atoms, 144 k-points, light settings) on 4 vCPUs (Intel Xeon), summing to 2.2 min.", "BLYP single point (10 atoms, 512 k-points, spin-polarised): 50 s on 16 vCPUs (Intel Xeon).", "BLYP relaxation (5 atoms, 400 k-points, spin-polarised, 6 steps): 24 s on 4 vCPUs (Intel Xeon).", "BLYP single point with band energies (10 atoms, 512 k-points, bands at 264 k-points, spin-polarised): 68 s on 16 vCPUs (AMD EPYC).", "Together these used 42 vCPU-minutes."]}}